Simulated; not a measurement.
{"formula": "IrSbS4", "space_group": "C2/m", "property": "electronic permittivity and Born charges", "method": {"name": "HSE06 perturbation theory, with the ions held, on the structure from r²SCAN+rVV10", "program": "dft", "known_error": "In our tests of HSE06 on 19 crystals without moments, the electronic permittivity was typically 2% from the measured one, and at worst 35% too low."}, "notes": ["The indices and the reflectance, at normal incidence, hold well below the gap and above the vibrations, and the polarisability is by Clausius and Mossotti's relation. A single permittivity is a mean over directions, and the single index and the reflectance follow from the mean electronic permittivity. The principal indices are listed lowest first, and the birefringence is their spread.", "Tensors have x along a and y in the plane of a and b, and a Born tensor is that of the atom at its site's listed position, with a row for each direction of the field. An element's sites are numbered in the structure's order.", "The structure's stability wasn't tested in HSE06.", "The values leave out spin–orbit coupling.", "The remaining notes are on the crystal's structure and ground state.", "The gap in r²SCAN+rVV10 is typically 20 to 30% too narrow, by our tests."], "caution": "Some of these results are doubtful; see the notes after them.", "values": {"electronic_permittivity": 9.11, "refractive_index": 3.02, "principal_refractive_indices": [2.361, 3.226, 3.366], "birefringence": 1.005, "reflectance_below_the_gap": 0.252, "electronic_polarisability_Å3_per_formula_unit": 21.8, "electronic_permittivity_tensor": [[6.85, 0, -2.39], [0, 10.4, 0], [-2.39, 0, 10.1]], "born_charges_e": [{"site": "Ir", "mean": -0.47, "tensor": [[-0.51, 0, 0.76], [0, 0.82, 0], [0.79, 0, -1.74]]}, {"site": "Sb", "mean": 4.35, "tensor": [[1.9, 0, -1.32], [0, 5.95, 0], [-0.8, 0, 5.2]]}, {"site": "S1", "mean": -1.33, "tensor": [[-0.67, 0, 0.27], [0, -2.01, 0], [0.23, 0, -1.3]]}, {"site": "S2", "mean": -0.61, "tensor": [[-0.02, 0, 0.01], [0, -1.38, 0], [-0.22, 0, -0.43]]}]}, "structure": {"cell": {"a": 12.655, "b": 3.603, "c": 6.203, "beta": 117.77}, "sites": [["Ir", "2a", 0, 0, 0], ["Sb", "2d", 0, 0.5, 0.5], ["S", "4i", 0.1238, 0, 0.8083], ["S", "4i", 0.3874, 0, 0.7421]], "relaxed_in": "r²SCAN+rVV10", "starting_structure": "a calculated one from the Alexandria database"}, "ground_state": {"method": "r²SCAN+rVV10", "program": "dft", "energy_above_hull_meV_per_atom": 0, "magnetic_order": "none"}, "notes_on_the_results": {"notes": ["Light that passes straight through the layers has indices of 3.226 and 3.366, which differ by 0.140.", "Where the gap without exact exchange is narrow or closed, as it is here, HSE06's electronic permittivity can be far off."]}, "run_times": {"this_property": ["HSE06 single point (6 atoms, 60 k-points): 7 s on 16 vCPUs (AMD EPYC).", "HSE06 DFPT permittivity and Born charges with their ground state (6 atoms, 60 k-points, further k-points of its own for the field's response): 62 s on 16 vCPUs (AMD EPYC).", "Together these used 18 vCPU-minutes."]}}